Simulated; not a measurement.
{"series": "Core levels of the products of the adsorption of the fluorocarbons on bare β-Si₃N₄(0001)", "what_changes": "the carbon frame", "about": "These values are gathered from the members' own records, and the series may have further members that aren't given here. A pair of members is compared in the methods that have both. The methods disagree on it if two put it in opposite orders, each by more than any stated margin, and it's otherwise too close to tell if one is within that margin. Signs are counted likewise. A percentage is null where the mean size is within the margin. Agreement between methods doesn't show that they're right.", "quantities": [{"quantity": "F 1s binding energy from the clean face's vacuum level, in eV", "methods_and_checks": ["Plane-wave PAW DFT in VASP 6.6.1, as the difference of total energies with and without a core hole, corrected on a surface for the hole's periodic images. Each functional takes the same structure, which r²SCAN+rVV10 in our DFT code relaxed, mostly from a learned potential's proposal. Each element's binding energies are tied to one measured line, so the functionals' agreement on their size shows little, and it's their changes between members that test them. The runs have a frozen core, and on our test molecules r²SCAN's 2p shifts of Al, Si, P and S were on average 6 to 7% larger than all-electron PySCF's, by up to 0.6 eV, and some metals' were off by as large a share or more. A small shift whose initial- and final-state parts nearly cancel can be off by a larger one. A member with unlike atoms of an element gives the sort that its note names. Unless the quantity names an element, that atom can be of another element from one member to the next, as the one that binds comes first. Outside metals each face has its own zero, its vacuum level, so a change of binding energy between faces includes that of their potentials, and spectra wouldn't show it as it stands. Members can differ in their site and coverage, and their own records have the known errors."], "members": [{"member": "CF4", "note": "1s of F, bonded to Si of the surface; the mean of 1 at 691.06 and 1 at 691.64 in r²SCAN; its sort is unchecked against measurements", "r²SCAN": 691.35, "HSE06": 691.22, "PBEsol": 691.32}, {"member": "C4F6", "note": "1s of F, bonded to Si of the surface; its sort is unchecked against measurements", "r²SCAN": 691.53, "HSE06": 691.42, "PBEsol": 691.52}, {"member": "C4F8", "note": "1s of F, bonded to Si of the surface; its own record has a doubt; its sort is unchecked against measurements. Its energy was slow to settle, probably as electrons drifted into a level that the hole pulls down, so every functional's value may include some or all of that transfer.", "r²SCAN": 691.4, "HSE06": 691.58, "PBEsol": 691.19}], "agreement": {"margin": 0.1, "all methods": {"on_each_member's_sign": {"agree": 3, "disagree": 0}, "on_each_pair's_order": {"agree": 1, "disagree": 2}}, "HSE06 against r²SCAN": {"on_each_member's_sign": {"agree": 3, "disagree": 0}, "on_each_pair's_order": {"agree": 1, "disagree": 1, "too_close_to_tell": 1}, "mean_difference": -0.02, "mean_absolute_difference_as_percent_of_the_mean_size": 0.0, "mean_absolute_difference_in_changes_between_members_as_percent_of_their_mean_size": 172.2}, "PBEsol against r²SCAN": {"on_each_member's_sign": {"agree": 3, "disagree": 0}, "on_each_pair's_order": {"agree": 2, "disagree": 0, "too_close_to_tell": 1}, "mean_difference": -0.0833, "mean_absolute_difference_as_percent_of_the_mean_size": 0.0, "mean_absolute_difference_in_changes_between_members_as_percent_of_their_mean_size": 111.1}}}, {"quantity": "shift of the named atom's line from the free molecule's, in eV", "methods_and_checks": ["Plane-wave PAW DFT in VASP 6.6.1, as the difference of total energies with and without a core hole, corrected on a surface for the hole's periodic images. Each functional takes the same structure, which r²SCAN+rVV10 in our DFT code relaxed, mostly from a learned potential's proposal. Each element's binding energies are tied to one measured line, so the functionals' agreement on their size shows little, and it's their changes between members that test them. The runs have a frozen core, and on our test molecules r²SCAN's 2p shifts of Al, Si, P and S were on average 6 to 7% larger than all-electron PySCF's, by up to 0.6 eV, and some metals' were off by as large a share or more. A small shift whose initial- and final-state parts nearly cancel can be off by a larger one. A member with unlike atoms of an element gives the sort that its note names. Unless the quantity names an element, that atom can be of another element from one member to the next, as the one that binds comes first. Outside metals each face has its own zero, its vacuum level, so a change of binding energy between faces includes that of their potentials, and spectra wouldn't show it as it stands. Members can differ in their site and coverage, and their own records have the known errors."], "members": [{"member": "CF4", "note": "1s of F, bonded to Si of the surface; the mean of 1 at -4.33 and 1 at -3.76 in r²SCAN; counted from free CF4's F bonded to C; its sort is unchecked against measurements", "r²SCAN": -4.04, "HSE06": -4.2, "PBEsol": -4.01}, {"member": "C4F6", "note": "1s of F, bonded to Si of the surface; counted from free C4F6's F bonded to C (the mean of 4 such atoms, at 694.78 eV in r²SCAN); its sort is unchecked against measurements", "r²SCAN": -3.25, "HSE06": -3.41, "PBEsol": -3.23}, {"member": "C4F8", "note": "1s of F, bonded to Si of the surface; counted from free C4F8's F bonded to C; its own record has a doubt; its sort is unchecked against measurements. Its energy was slow to settle, probably as electrons drifted into a level that the hole pulls down, so every functional's value may include some or all of that transfer.", "r²SCAN": -3.32, "HSE06": -3.18, "PBEsol": -3.5}], "agreement": {"margin": 0.1, "all methods": {"on_each_member's_sign": {"agree": 3, "disagree": 0}, "on_each_pair's_order": {"agree": 2, "disagree": 1}}, "HSE06 against r²SCAN": {"on_each_member's_sign": {"agree": 3, "disagree": 0}, "on_each_pair's_order": {"agree": 2, "disagree": 0, "too_close_to_tell": 1}, "mean_difference": -0.06, "mean_absolute_difference_as_percent_of_the_mean_size": 4.3, "mean_absolute_difference_in_changes_between_members_as_percent_of_their_mean_size": 38.0}, "PBEsol against r²SCAN": {"on_each_member's_sign": {"agree": 3, "disagree": 0}, "on_each_pair's_order": {"agree": 2, "disagree": 0, "too_close_to_tell": 1}, "mean_difference": -0.0433, "mean_absolute_difference_as_percent_of_the_mean_size": 2.2, "mean_absolute_difference_in_changes_between_members_as_percent_of_their_mean_size": 26.6}}}, {"quantity": "C 1s binding energy from the clean face's vacuum level, in eV", "methods_and_checks": ["Plane-wave PAW DFT in VASP 6.6.1, as the difference of total energies with and without a core hole, corrected on a surface for the hole's periodic images. Each functional takes the same structure, which r²SCAN+rVV10 in our DFT code relaxed, mostly from a learned potential's proposal. Each element's binding energies are tied to one measured line, so the functionals' agreement on their size shows little, and it's their changes between members that test them. The runs have a frozen core, and on our test molecules r²SCAN's 2p shifts of Al, Si, P and S were on average 6 to 7% larger than all-electron PySCF's, by up to 0.6 eV, and some metals' were off by as large a share or more. A small shift whose initial- and final-state parts nearly cancel can be off by a larger one. A member with unlike atoms of an element gives the sort that its note names. Unless the quantity names an element, that atom can be of another element from one member to the next, as the one that binds comes first. Outside metals each face has its own zero, its vacuum level, so a change of binding energy between faces includes that of their potentials, and spectra wouldn't show it as it stands. Members can differ in their site and coverage, and their own records have the known errors."], "members": [{"member": "CF4", "note": "1s of C in CF2, bonded to 2 F, and to N of the surface; its own record has a doubt; its sort is unchecked against measurements. Its energy was slow to settle, probably as electrons drifted into a level that the hole pulls down, so every functional's value may include some or all of that transfer. Its values, but for PBEsol's, are from a second start, which stops sooner, with less transfer of electrons, and where a transfer is real the first may be the better.", "r²SCAN": 296.36, "HSE06": 296.57, "PBEsol": 296.09}, {"member": "C4F6", "note": "1s of C in C2F2, bonded to F and C, and to N of the surface; its sort is unchecked against measurements", "r²SCAN": 293.21, "HSE06": 293.37, "PBEsol": 293.15}, {"member": "C4F8", "note": "1s of C in C4F5, bonded to F and 2 C, and to N of the surface; its sort is unchecked against measurements", "r²SCAN": 294.97, "HSE06": 295.25, "PBEsol": 294.79}], "agreement": {"margin": 0.1, "all methods": {"on_each_member's_sign": {"agree": 3, "disagree": 0}, "on_each_pair's_order": {"agree": 3, "disagree": 0}}, "HSE06 against r²SCAN": {"on_each_member's_sign": {"agree": 3, "disagree": 0}, "on_each_pair's_order": {"agree": 3, "disagree": 0}, "mean_difference": 0.217, "mean_absolute_difference_as_percent_of_the_mean_size": 0.1, "mean_absolute_difference_in_changes_between_members_as_percent_of_their_mean_size": 3.8}, "PBEsol against r²SCAN": {"on_each_member's_sign": {"agree": 3, "disagree": 0}, "on_each_pair's_order": {"agree": 3, "disagree": 0}, "mean_difference": -0.17, "mean_absolute_difference_as_percent_of_the_mean_size": 0.1, "mean_absolute_difference_in_changes_between_members_as_percent_of_their_mean_size": 6.7}}}, {"quantity": "shift from the substrate's own line, of a surface atom that the species has changed, in eV", "methods_and_checks": ["Plane-wave PAW DFT in VASP 6.6.1, as the difference of total energies with and without a core hole, corrected on a surface for the hole's periodic images. Each functional takes the same structure, which r²SCAN+rVV10 in our DFT code relaxed, mostly from a learned potential's proposal. Each element's binding energies are tied to one measured line, so the functionals' agreement on their size shows little, and it's their changes between members that test them. The runs have a frozen core, and on our test molecules r²SCAN's 2p shifts of Al, Si, P and S were on average 6 to 7% larger than all-electron PySCF's, by up to 0.6 eV, and some metals' were off by as large a share or more. A small shift whose initial- and final-state parts nearly cancel can be off by a larger one. A member with unlike atoms of an element gives the sort that its note names. Unless the quantity names an element, that atom can be of another element from one member to the next, as the one that binds comes first. Outside metals each face has its own zero, its vacuum level, so a change of binding energy between faces includes that of their potentials, and spectra wouldn't show it as it stands. Members can differ in their site and coverage, and their own records have the known errors."], "members": [{"member": "CF4", "note": "2p3/2 of surface Si bonded to 3 N, and to F of the species; the mean of 1 at -0.10 and 1 at 0.54 in r²SCAN; its sort is unchecked against measurements", "r²SCAN": 0.22, "HSE06": 0.23, "PBEsol": 0.2}, {"member": "C4F6", "note": "2p3/2 of surface Si bonded to 3 N, and to F of the species; its sort is unchecked against measurements", "r²SCAN": 1.06, "HSE06": 1.09, "PBEsol": 1.0}, {"member": "C4F8", "note": "2p3/2 of surface Si bonded to 3 N, and to F of the species; the mean of 3 at 0.08 and 1 at 1.14 in r²SCAN; its own record has a doubt; its sort is unchecked against measurements", "HSE06": 0.67, "PBEsol": 0.13}]}]}